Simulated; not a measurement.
{"material": "amorphous Hf₂Si₂O₅N₂", "defect": "electrons trapped by the film itself, singly and as a closed-shell pair", "method": "These results are calculated by density functional theory, in the hybrid HSE06 unless a key names another functional. The film is modelled by 6 periodic cells, with no surface, which were chosen from 12 for a low energy, a wide gap and few dangling bonds. First the learned potential PET-MAD-S 1.6 quenched them from the melt at about 70 K/ps, with springs to keep hot anions from pairing. r²SCAN then aged each by keeping whichever of over 100 local disturbances lowered it, and r²SCAN+rVV10 relaxed it to zero stress. Plain r²SCAN then relaxed its atoms once more. Each site is one cell, with the deepest trap that was found in it at each charge. A pair can lie elsewhere than a single carrier, or switch several bonds, so U needn't be one trap's. Our plane-wave PAW DFT code relaxed each charge at fixed volume and spin, first in r²SCAN (500 eV) from distorted starts and from the neighbouring charges' structures, and then in HSE06 (450 eV) from the best of those, at Γ. Spin–orbit coupling and zero-point motion are left out. Charged cells have Kumagai and Oba's correction, and vertical levels that of Gake et al., both in our own code, with the film's dielectric constants from perturbation theory in r²SCAN, at Γ in one to three of its cells.", "known_error": "In our tests, mostly on vacancies, H and main-group guests in oxides and nitrides, a site's thermodynamic level in HSE06 moved by 0.05 eV in VASP at the same structures (root mean square), by 0.2 in a cell four times as large, and by 0.2 with 60% more starts, which moved a mean of six sites by 0.1. Most hardly moved, and a few by 1 eV or more. Those starts moved HSE06's vertical levels by 0.4 eV, and formation energies in both HSE06 and r²SCAN by 0.2, apart from two sites in Si₃N₄. Where we compared them, HSE06's gaps of such cells lay from about 1.5 eV under measured ones (SiO₂ and AlN) to about 1 over (Nb₂O₅), so whether a level near an edge is in a real film's gap isn't settled.", "check_against_measurements": "We found no measured level of an identified defect in an amorphous nitride. In HSE06, eleven vertical levels in amorphous oxides were 0.9 eV from measured absorption, photoemission and detrapping energies (root mean square), which misses our bar of 0.6, though an absorption also has the attraction that these leave out. The error in a change was 1.2 eV, against 2.1 for predicting none. HSE06's thermodynamic levels in two silicate glasses failed against redox potentials in melts: under 80% of pairs were in order, and changes were worse than predicting none. A melt compensates each charge and these cells don't, and the errors follow the defect's charge, by about 1 eV for each unit.", "definitions": "A level is the Fermi level at which two relaxed charges are equal in energy, whatever barrier lies between them. A vertical level keeps the atoms of its first charge, and has no attraction between electron and hole. Each method's edges are its own highest filled and lowest empty levels of the same cell with nothing added. They can be tail states, and they and the film's own traps can lie on the miscoordinated atoms that a fast quench leaves. U is the level at which a charge gains an electron less that at which it loses one. A carrier counts as spread if under about half of it lies in a sphere of 15 atoms' volume. So small a cell can't hold a shallow, hydrogen-like state. A state with no unpaired electron is spin-restricted. Each method has its own state of each charge, which is the lowest that it found, except that one with a spread carrier has to be 0.7 eV lower to count. Charges that weren't tried can be lower, as the film itself can trap further carriers. A bond is any contact within 0.45 Å of the covalent radii's sum that no third atom bridges at over 80°. An atom's spin or share is that in its Voronoi cell.", "charges_tried": ["0", "−1", "−2"], "site": "2 of 6", "the_host_cells_atoms_by_number_of_bonds_in_r2scan": {"Hf": {"5": 5, "6": 8, "7": 7}, "N": {"3": 13, "4": 7}, "O": {"2": 19, "3": 27, "4": 4}, "Si": {"4": 20}}, "structure_before_relaxing_made_from_the_r2scan_host": {"lattice_angstrom": [[11.455, 0.449, -0.121], [0.453, 11.034, -0.232], [-0.119, -0.224, 11.105]], "positions_angstrom": {"Hf1": [3.42, 9.98, 8.93], "Hf2": [8.61, 2.33, 2.65], "Hf3": [7.91, 3.06, 6.14], "Hf4": [0.25, 1.92, 4.17], "Hf5": [-0.2, 7.0, 1.95], "Hf6": [10.84, 3.93, 0.81], "Hf7": [9.55, 0.52, 7.88], "Hf8": [0.76, 9.98, 2.59], "Hf9": [3.11, 8.39, 0.63], "Hf10": [9.37, 10.28, 3.95], "Hf11": [5.69, 11.09, 10.83], "Hf12": [2.98, 0.39, 5.94], "Hf13": [1.41, 6.32, 4.52], "Hf14": [5.5, 1.24, 3.21], "Hf15": [6.29, 0.53, 7.94], "Hf16": [3.27, 5.1, 10.76], "Hf17": [2.29, 0.94, 0.86], "Hf18": [9.76, 4.88, 4.41], "Hf19": [0.36, 7.86, 10.0], "Hf20": [6.05, 4.34, 3.21], "N21": [8.46, 10.96, 8.68], "N22": [3.08, 7.4, 5.21], "N23": [2.16, 9.98, 4.39], "N24": [2.19, 0.65, 9.81], "N25": [6.29, 5.25, 1.44], "N26": [8.78, 5.88, 8.66], "N27": [7.44, 10.06, -0.13], "N28": [10.71, 1.06, 9.57], "N29": [4.09, 0.1, 4.29], "N30": [2.78, 10.25, 1.85], "N31": [2.93, 9.82, 6.92], "N32": [2.13, 4.4, 4.07], "N33": [8.01, 3.86, 4.06], "N34": [10.63, 3.36, 5.56], "N35": [4.58, 7.02, 0.16], "N36": [9.26, 3.08, 7.87], "N37": [-0.98, 0.41, 3.71], "N38": [7.49, 3.8, 10.07], "N39": [7.73, 6.61, -0.03], "N40": [6.3, 3.1, 7.65], "O41": [0.54, 2.04, 8.01], "O42": [11.2, 4.92, 7.79], "O43": [0.82, 2.33, 11.0], "O44": [6.53, 8.11, 1.75], "O45": [3.91, 3.89, 6.26], "O46": [6.66, 2.59, 2.12], "O47": [4.42, 1.39, 6.95], "O48": [11.1, 9.52, 8.19], "O49": [9.49, 1.88, 0.83], "O50": [5.96, 2.63, 5.14], "O51": [1.79, 2.24, 2.57], "O52": [4.78, 4.09, 9.86], "O53": [4.21, 9.72, 10.9], "O54": [8.69, 5.34, 6.08], "O55": [2.98, 4.32, 1.33], "O56": [10.85, 6.48, 3.82], "O57": [11.58, 5.56, 1.39], "O58": [7.63, 0.85, 3.7], "O59": [8.05, 1.13, 6.52], "O60": [10.55, 3.53, 2.95], "O61": [0.82, 8.05, 5.99], "O62": [8.17, 8.98, 4.8], "O63": [8.71, 8.35, 9.28], "O64": [10.08, 4.25, 10.18], "O65": [1.64, 4.99, 6.46], "O66": [6.53, 10.06, 6.5], "O67": [4.14, 8.42, 3.0], "O68": [2.09, 8.86, 9.95], "O69": [10.26, 7.17, 10.86], "O70": [8.84, 4.33, 1.4], "O71": [5.84, 1.65, 9.82], "O72": [10.96, 9.1, 3.27], "O73": [1.96, 2.2, 5.59], "O74": [1.64, 7.04, 2.75], "O75": [5.02, 5.92, 3.86], "O76": [0.81, 6.73, 8.41], "O77": [0.7, 11.24, 0.86], "O78": [10.0, 7.54, 6.67], "O79": [10.16, 10.33, -0.39], "O80": [4.31, 3.11, 3.25], "O81": [2.22, 4.58, 9.08], "O82": [7.4, 7.52, 6.89], "O83": [6.23, 10.66, 1.88], "O84": [4.2, 1.37, 1.28], "O85": [5.68, 8.14, 5.05], "O86": [5.38, 10.52, 8.83], "O87": [10.32, 10.22, 5.98], "O88": [8.74, 9.53, 2.18], "O89": [1.95, 6.81, -0.15], "O90": [0.68, 8.61, 1.0], "Si91": [4.51, 7.39, 4.28], "Si92": [2.3, 8.82, 5.71], "Si93": [6.16, 6.86, 0.78], "Si94": [6.97, 8.68, 5.82], "Si95": [10.39, 0.79, 0.0], "Si96": [8.6, 9.83, 9.92], "Si97": [8.82, 6.91, 10.03], "Si98": [7.32, 9.5, 1.47], "Si99": [8.88, 4.2, 9.13], "Si100": [0.72, 1.46, 9.56], "Si101": [10.81, 3.46, 7.26], "Si102": [5.08, 2.83, 6.51], "Si103": [8.71, 6.62, 7.13], "Si104": [3.57, 9.97, 3.29], "Si105": [2.44, 3.81, 5.62], "Si106": [7.65, 4.93, 0.45], "Si107": [1.17, 5.21, 8.08], "Si108": [10.91, 8.87, 6.72], "Si109": [6.04, 3.24, 9.4], "Si110": [2.82, 3.57, 2.73]}}, "gap_in_hse06_ev": 4.17, "gap_in_r2scan_ev": 3.25, "levels": [{"charges": "0/−1", "above_valence_edge_in_hse06_ev": 3.42, "below_conduction_edge_in_hse06_ev": 0.75, "above_valence_edge_in_r2scan_ev": 2.76}, {"charges": "−1/−2", "above_valence_edge_in_hse06_ev": 3.74, "below_conduction_edge_in_hse06_ev": 0.43, "above_valence_edge_in_r2scan_ev": 3.14}, {"charges": "0/−2", "above_valence_edge_in_hse06_ev": 3.58, "below_conduction_edge_in_hse06_ev": 0.59, "above_valence_edge_in_r2scan_ev": 2.95}], "vertical_levels": [{"from_charge": "−1", "to_charge": "0", "above_valence_edge_in_hse06_ev": 2.2, "below_conduction_edge_in_hse06_ev": 1.97}, {"from_charge": "−1", "to_charge": "−2", "above_valence_edge_in_hse06_ev": 4.59, "below_conduction_edge_in_hse06_ev": -0.42, "notes_on_hse06": ["Here it lies within the conduction band."]}, {"from_charge": "−2", "to_charge": "−1", "above_valence_edge_in_hse06_ev": 2.76, "below_conduction_edge_in_hse06_ev": 1.41}], "u_by_charge_in_hse06_ev": {"−1": 0.32}, "states_in_hse06": [{"charge": "0", "unpaired_electrons": 0, "lowest_of_the_charges_tried_at_fermi_levels": "below 3.42 eV", "unpaired_electrons_tried_in_either_method": [0], "starts": {"HSE06": 1, "r²SCAN": 2}, "largest_force_ev_per_angstrom": 0.035}, {"charge": "−1", "unpaired_electrons": 1, "carriers": "bound", "lowest_of_the_charges_tried_at_fermi_levels": "above 3.42 eV and below 3.74 eV", "correction_included_in_hse06_ev": 0.14, "atoms_with_most_spin": [{"atom": "Hf4", "spin": 0.3, "bonds": "O at 2.02, N at 2.06, N at 2.10, O at 2.23, O at 2.27 Å"}, {"atom": "Hf12", "spin": 0.27, "bonds": "N at 2.02, O at 2.11, N at 2.11, O at 2.13, N at 2.29 Å"}, {"atom": "N23", "spin": 0.1, "bonds": "Si at 1.73, Si at 1.75, Hf at 2.22, Hf at 2.29 Å"}], "other_minima": [{"uncorrected_energy_over_this_in_hse06_ev": 0.53, "unpaired_electrons": 1}], "unpaired_electrons_tried_in_either_method": [1], "starts": {"HSE06": 6, "r²SCAN": 10}, "largest_force_ev_per_angstrom": 0.04, "relaxed_positions_of_atoms_that_moved_over_0.15_angstrom": {"Hf12": [2.77, 0.4, 5.79], "N23": [2.23, 9.77, 4.35], "O73": [1.95, 2.34, 5.66]}}, {"charge": "−2", "unpaired_electrons": 0, "carriers": "bound", "lowest_of_the_charges_tried_at_fermi_levels": "above 3.74 eV", "correction_included_in_hse06_ev": 0.54, "trapped_pairs": [{"what": "a pair of electrons", "mainly_on": [{"atom": "Hf4", "share": 0.27, "bonds": "O at 2.05, N at 2.13, N at 2.13, O at 2.20, O at 2.27 Å"}, {"atom": "Hf12", "share": 0.2, "bonds": "N at 2.03, O at 2.12, N at 2.15, O at 2.22, N at 2.22 Å"}, {"atom": "Hf8", "share": 0.14, "bonds": "O at 2.02, N at 2.17, N at 2.17, O at 2.21, N at 2.22, O at 2.40 Å"}]}], "unpaired_electrons_tried_in_either_method": [0], "starts": {"HSE06": 1, "r²SCAN": 16}, "largest_force_ev_per_angstrom": 0.033, "relaxed_positions_of_atoms_that_moved_over_0.15_angstrom": {"Hf8": [0.85, 10.15, 2.83], "Hf12": [2.68, 0.36, 5.7], "N22": [3.16, 7.24, 5.3], "N23": [2.31, 9.65, 4.36], "N37": [-1.14, 0.5, 3.72], "O47": [4.32, 1.32, 6.84], "O51": [1.79, 2.38, 2.52], "O67": [4.23, 8.3, 3.01], "O73": [1.95, 2.35, 5.63], "Si92": [2.4, 8.69, 5.77], "Si104": [3.65, 9.83, 3.26]}}]}